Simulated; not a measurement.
{"formula": "Sc3ZnN", "space_group": "Cmcm", "property": "Bader charges", "method": {"name": "r²SCAN, with Bader's analysis of the density", "program": "our DFT code", "known_error": "In our tests on over 100 crystals, our DFT code's and VASP's mean charges of an element differed by 0.01 e in the median, and by about 0.3 e at most, in perchlorates, where our DFT code's match a calculation with all the electrons."}, "notes": ["Sites are numbered by element in the order of the structure's list, and are given only where an element's atoms differ by 0.05 e or more.", "A Bader charge is not an oxidation state: in a salt it's usually smaller, and in an alloy it also counts how the atoms share the space.", "Our own script averages the atoms' charges, and gives any maximum of the density on a bond between two like atoms of a non-metal or metalloid to those atoms.", "Electrons between the atoms, as in an electride, count as an atom's unless the density has a maximum there.", "The remaining notes are on the crystal's structure and ground state.", "r²SCAN can give a metal moments that are too large, or that the real one lacks, and can choose the wrong order."], "caution": "The crystal's structure or ground state is in some doubt; see the notes after the results.", "values": {"mean_charges_e": {"Sc": 1.37, "Zn": -2.08, "N": -2.04}, "charges_of_unlike_sites_e": {"Sc1": 1.15, "Sc2": 1.49}, "mean_basin_volumes_Å3": {"Sc": 12.9, "Zn": 30.8, "N": 15.1}}, "structure": {"cell": {"a": 3.272, "b": 11.718, "c": 8.818}, "sites": [["Sc", "4c", 0, 0.0467, 0.25], ["Sc", "8f", 0, 0.376, 0.0488], ["Zn", "4c", 0, 0.7442, 0.25], ["N", "4a", 0, 0, 0]], "relaxed_in": "r²SCAN", "starting_structure": "a calculated one from the Alexandria database"}, "ground_state": {"method": "r²SCAN", "program": "our DFT code", "energy_above_hull_meV_per_atom": 102, "magnetic_order": "ferromagnetic", "kind_of_order_is_decided_in_this_method": false}, "notes_on_the_results": {"notes": ["The remaining notes are on the crystal's structure and ground state.", "The crystal lies 102 meV per atom above another structure of this formula, one from OQMD in space group R-3c."]}, "run_times": {"this_property": ["Our DFT code, r²SCAN single point with Bader charges (10 atoms, 600 k-points, spin-polarised): 30 s on 16 vCPUs (AMD EPYC)."]}}